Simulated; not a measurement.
{"formula": "Ag5BiF8", "space_group": "I-4m2", "property": "piezoelectric response", "method": {"name": "r²SCAN, from the Berry phases and stresses of strained cells, the Born charges and the vibrations at Γ, at 0 K", "program": "dft", "known_error": "In our tests of r²SCAN on three crystals like wurtzite, d₃₃ was 2 to 20% from the measured one, and a soft crystal's coefficients, or those whose electrons' and atoms' parts largely cancel, can be much further off."}, "notes": ["The values leave out spin–orbit coupling.", "The remaining notes are on the crystal's structure and ground state.", "r²SCAN puts Cu's and Ag's filled d levels too high, so such a compound's gap is typically 1 to 2 eV too narrow, and can close."], "caution": "Some of these results are doubtful; see the notes after them.", "structure": {"cell": {"a": 7.478, "c": 7.419}, "sites": [["Ag", "2a", 0, 0, 0], ["Ag", "8i", 0.249, 0, 0.328], ["Bi", "2c", 0, 0.5, 0.25], ["F", "8i", 0.2051, 0, 0.6539], ["F", "8i", 0.3168, 0, 0.0143]], "relaxed_in": "r²SCAN", "starting_structure": "a calculated one from the Alexandria database"}, "values": {"largest_longitudinal_e_C_per_m2": null, "largest_longitudinal_d_pC_per_N": null, "largest_shear_d_pC_per_N": null, "size_of_hydrostatic_d_pC_per_N": null, "largest_longitudinal_g_mV_m_per_N": null, "largest_thickness_coupling_k2_percent": null, "largest_shear_thickness_coupling_k2_percent": null, "largest_clamped_film_e31f_C_per_m2": null, "largest_harvesting_figure_GPa": null, "e_C_per_m2": null, "d_pC_per_N": null}, "ground_state": {"method": "r²SCAN", "program": "dft", "energy_above_hull_meV_per_atom": 7, "magnetic_order": "none"}, "notes_on_the_results": {"notes": ["No reliable coefficients were found. The lowest vibration at Γ has a frequency of 15i cm⁻¹, which is within its error of zero, so the calculation can't tell whether the crystal would distort. That vibration's kinetic energy is 86% Ag and 14% F.", "The remaining notes are on the crystal's structure and ground state.", "Another structure of this formula, one built by analogy with a form of TlAg₅F₈, in space group I-4, lies 6 meV per atom below the crystal."]}, "run_times": {"this_property": ["r²SCAN DFPT Γ-point phonons, permittivity and Born charges with their ground state (14 atoms, 72 k-points, further k-points of its own for the field's response): 2.1 min on 16 vCPUs (Intel Xeon)."]}}